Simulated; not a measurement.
{"material": "amorphous AlYO₃ on Si", "family": "amorphous insulators on silicon, germanium and other cubic channels", "design": {"channel": "Si", "host": "Y", "guest": "Al", "share": 0.5, "nitrogen": 0}, "what": "one periodic stack of amorphous AlYO₃ and Si(001), with two interfaces", "formula": "Al24Y24O88Si88", "method": "A stack is periodic, with two abrupt interfaces on Si(001), and has no native oxide, interlayer, hydrogen or fixed charge. The insulator has just enough extra anions to take the electrons of the faces' cut bonds. The insulator was melted and quenched between the faces by the learned potential PET-MAD, with every mass set to 25 u, under restraints that keep the channel whole, its back bonds free of anions, the anions apart and the film unpolarised. Then r²SCAN relaxed it for up to about eight steps at one k-point, with the channel's inner planes held, and lined up the two sides by the potentials at their atoms. The insulator's edges are medians over 6 cells of the glass alone, which PET-MAD quenched and r²SCAN relaxed. They are from PBE0 with 1/ε∞ of exact exchange, in one snapshot of PET-MAD's zero-point and 300 K vibrations. The channel's edges are HSE06's at r²SCAN's lattice, with the valence edge raised as spin–orbit coupling raises r²SCAN's. The code is our DFT code, but for the channel's lattice and spin–orbit shift and the glass's ε∞, which are VASP's.", "check_against_measurements": {"summary": "This method failed its check, against internal photoemission from one group on 12 channels and photoemission from seven groups on silicon. Between channels, a change in the insulator's conduction edge over the channel's valence edge was 0.68 eV off (root mean square), where 0.5 was allowed and predicting no change gives 0.70. A change of insulator was 0.69 eV off for electrons, against 0.64, and 0.87 for holes, against 0.92. Without silica, both were about twice as far off as predicting no change. Against internal photoemission, the conduction edges of insulators other than silica lay 0.5 eV too low on silicon, on average, and 0.5 eV too high on germanium. Barriers for holes were 0.7 eV too high on average, and Al₂O₃'s and HfO₂'s on silicon 0.9 to 2.3 eV too high. Nine of the alloy channels weren't compared, SiGe among them. The channel's gap, which the barrier for electrons subtracts, is unchecked, as are the density, the permittivity and the bonds.", "properties": {}}, "caveats": ["The potential feels no long-range field, and it sets where the ions near the interface end up, and so the interface's dipole. Melting eight pairs again in r²SCAN moved their mean barriers by up to 0.7 eV, and the standard errors leave that out.", "A stack has a gap if r²SCAN gives it over 0.3 eV at its one k-point. The others are averaged in, and the mean is unsound if they are the majority.", "By our own rule, a cell is partly crystallised if its cations' strongest Bragg peak is over half a perfect crystal's. Glassy ones have 0.15 to 0.4 of it, and some lie between.", "The hybrid's gaps of these glasses can miss those of real films by about 2 eV either way. Silica's is 9.9 eV against a measured 8.9 (Afanas'ev and Stesmans, 2000)."], "against_photoemission": "This very pair wasn't compared. In the check's Al₂O₃ on Si, the insulator's conduction edge over the channel's valence edge is 1.37 eV below the median of 4 series of measurements (whose values span 0.6 eV), and the barrier for holes is 1.87 eV above the median of 6 series of measurements (whose values span 1.0 eV). In the check's Al₂Hf₂O₇ on Si, the insulator's conduction edge over the channel's valence edge is 0.76 eV below one group's measured value, and the barrier for holes is 1.77 eV above one group's measured value. In the check's AlLaO₃ on Si, the insulator's conduction edge over the channel's valence edge is within 0.1 eV of one group's measured value, and the barrier for holes is 0.36 eV above what follows from that group's gap of the insulator. In the check's Y₂O₃ on Si, the insulator's conduction edge over the channel's valence edge is 0.13 eV below the median of 2 series of measurements (whose values span 0.4 eV), and the barrier for holes is 0.14 eV below the median of 2 series of measurements (whose values span 0.8 eV). This design may miss by another amount.", "this_stack": {"electron_barrier_ev": 2.32, "hole_barrier_ev": 2.981, "r2scan_gap_at_one_k_point_ev": 0.467}, "mean_of_all_stacks": {"electron_barrier_ev": 1.687, "hole_barrier_ev": 3.614, "percent_with_a_gap": 100.0}, "partly_crystallised": false, "strongest_bragg_peak_of_the_cations": 0.243, "mean_atom_of_the_channel_faces": {"bonds_to_insulator_anions": 1.938, "bonds_to_insulator_cations": 0.0, "bonds_along_the_face": 0.0, "share_with_under_four_bonds": 0.062}, "largest_force_left_ev_angstrom": 0.056, "quench_ps": 13.8, "structure_from_learned_potential": {"lattice_angstrom": [[10.88, 0.0, 0.0], [0.0, 10.88, 0.0], [0.0, 0.0, 31.724]], "sites_fractional": [["Si", 0.9921, 0.9913, 0.4235], ["Si", 0.2754, 0.2772, 0.4333], ["Si", 0.0368, 0.5187, 0.4313], ["Si", 0.2277, 0.7432, 0.4327], ["Si", 0.54, 0.0268, 0.4162], ["Si", 0.7471, 0.2214, 0.4308], ["Si", 0.4883, 0.4819, 0.4332], ["Si", 0.8, 0.7707, 0.4384], ["Si", 0.1385, 0.3799, 0.3857], ["Si", 0.3751, 0.1304, 0.3877], ["Si", 0.1272, 0.8719, 0.3836], ["Si", 0.3774, 0.6291, 0.3913], ["Si", 0.6327, 0.3738, 0.3908], ["Si", 0.8787, 0.1267, 0.3824], ["Si", 0.6391, 0.858, 0.3904], ["Si", 0.886, 0.6238, 0.3901], ["Si", 0.0059, 0.2567, 0.3432], ["Si", 0.253, 0.0014, 0.3436], ["Si", 0.9988, 0.7489, 0.3425], ["Si", 0.2583, 0.5069, 0.3433], ["Si", 0.5057, 0.2539, 0.3443], ["Si", 0.7485, 0.9978, 0.3434], ["Si", 0.5008, 0.7491, 0.3457], ["Si", 0.7539, 0.5017, 0.3463], ["Si", 0.125, 0.125, 0.3001], ["Si", 0.375, 0.375, 0.3001], ["Si", 0.125, 0.625, 0.3001], ["Si", 0.375, 0.875, 0.3001], ["Si", 0.625, 0.125, 0.3001], ["Si", 0.875, 0.375, 0.3001], ["Si", 0.625, 0.625, 0.3001], ["Si", 0.875, 0.875, 0.3001], ["Si", 0.0, 0.0, 0.2572], ["Si", 0.25, 0.25, 0.2572], ["Si", 0.0, 0.5, 0.2572], ["Si", 0.25, 0.75, 0.2572], ["Si", 0.5, 0.0, 0.2572], ["Si", 0.75, 0.25, 0.2572], ["Si", 0.5, 0.5, 0.2572], ["Si", 0.75, 0.75, 0.2572], ["Si", 0.125, 0.375, 0.2143], ["Si", 0.375, 0.125, 0.2143], ["Si", 0.125, 0.875, 0.2143], ["Si", 0.375, 0.625, 0.2143], ["Si", 0.625, 0.375, 0.2143], ["Si", 0.875, 0.125, 0.2143], ["Si", 0.625, 0.875, 0.2143], ["Si", 0.875, 0.625, 0.2143], ["Si", 0.0, 0.25, 0.1715], ["Si", 0.25, 0.0, 0.1715], ["Si", 0.0, 0.75, 0.1715], ["Si", 0.25, 0.5, 0.1715], ["Si", 0.5, 0.25, 0.1715], ["Si", 0.75, 0.0, 0.1715], ["Si", 0.5, 0.75, 0.1715], ["Si", 0.75, 0.5, 0.1715], ["Si", 0.125, 0.125, 0.1286], ["Si", 0.375, 0.375, 0.1286], ["Si", 0.125, 0.625, 0.1286], ["Si", 0.375, 0.875, 0.1286], ["Si", 0.625, 0.125, 0.1286], ["Si", 0.875, 0.375, 0.1286], ["Si", 0.625, 0.625, 0.1286], ["Si", 0.875, 0.875, 0.1286], ["Si", 0.002, 0.9984, 0.0833], ["Si", 0.2518, 0.2481, 0.0846], ["Si", 0.006, 0.4948, 0.0859], ["Si", 0.2427, 0.7567, 0.0855], ["Si", 0.502, 0.9986, 0.0864], ["Si", 0.7464, 0.2552, 0.0862], ["Si", 0.4995, 0.5005, 0.0847], ["Si", 0.7513, 0.7493, 0.0861], ["Si", 0.131, 0.3716, 0.0401], ["Si", 0.3815, 0.1237, 0.043], ["Si", 0.127, 0.878, 0.036], ["Si", 0.3653, 0.6258, 0.0454], ["Si", 0.6285, 0.3818, 0.0402], ["Si", 0.8724, 0.1308, 0.0448], ["Si", 0.6275, 0.8746, 0.043], ["Si", 0.8807, 0.6243, 0.0455], ["Si", 0.9811, 0.2658, 0.0002], ["Si", 0.2879, 0.9819, 0.9969], ["Si", 0.0127, 0.7246, 0.9983], ["Si", 0.2328, 0.522, 0.998], ["Si", 0.5197, 0.2353, 0.0001], ["Si", 0.7279, 0.0305, 0.002], ["Si", 0.482, 0.7569, 0.0049], ["Si", 0.7846, 0.485, 0.9994], ["O", 0.1101, 0.6097, 0.9868], ["O", 0.7287, 0.7626, 0.6578], ["O", 0.2269, 0.7339, 0.6214], ["O", 0.697, 0.2969, 0.7223], ["Al", 0.3768, 0.612, 0.7452], ["O", 0.3778, 0.1347, 0.6332], ["Y", 0.7041, 0.111, 0.52], ["O", 0.8803, 0.3743, 0.9877], ["O", 0.2299, 0.5661, 0.8531], ["O", 0.2853, 0.5009, 0.9506], ["Al", 0.3038, 0.2445, 0.7596], ["O", 0.6811, 0.4148, 0.5731], ["O", 0.3267, 0.3569, 0.7991], ["O", 0.3868, 0.3734, 0.4453], ["Al", 0.1154, 0.4526, 0.7492], ["Y", 0.3887, 0.8983, 0.9095], ["Y", 0.4933, 0.4304, 0.5366], ["O", 0.3337, 0.0119, 0.5606], ["Al", 0.5702, 0.7481, 0.6784], ["O", 0.6411, 0.8237, 0.8196], ["O", 0.7883, 0.9752, 0.9589], ["O", 0.6234, 0.1307, 0.9865], ["Al", 0.3009, 0.2821, 0.63], ["O", 0.7453, 0.431, 0.7959], ["O", 0.4029, 0.3798, 0.8778], ["Al", 0.6379, 0.2455, 0.5935], ["O", 0.6173, 0.7832, 0.7304], ["Al", 0.6118, 0.7359, 0.8649], ["O", 0.4473, 0.0804, 0.8815], ["O", 0.9923, 0.4386, 0.4698], ["O", 0.3569, 0.2991, 0.5771], ["O", 0.9863, 0.8855, 0.7209], ["Al", 0.8596, 0.5289, 0.7761], ["O", 0.407, 0.7276, 0.7832], ["O", 0.0045, 0.4472, 0.7931], ["O", 0.7568, 0.5516, 0.9537], ["O", 0.541, 0.5211, 0.4781], ["Y", 0.9983, 0.1712, 0.6016], ["O", 0.0097, 0.9658, 0.893], ["O", 0.3621, 0.958, 0.7], ["O", 0.0753, 0.114, 0.5458], ["Al", 0.7893, 0.5218, 0.8973], ["Y", 0.4972, 0.4965, 0.9246], ["O", 0.7641, 0.6865, 0.8829], ["O", 0.5834, 0.2479, 0.8093], ["Y", 0.0212, 0.7908, 0.6075], ["O", 0.5516, 0.2317, 0.541], ["O", 0.0386, 0.4362, 0.699], ["O", 0.1533, 0.3292, 0.8689], ["O", 0.2413, 0.0945, 0.7711], ["Al", 0.4251, 0.1419, 0.5745], ["O", 0.4793, 0.9704, 0.7785], ["Al", 0.8586, 0.8153, 0.5322], ["O", 0.2791, 0.0435, 0.9499], ["O", 0.4896, 0.5037, 0.7549], ["O", 0.9201, 0.9761, 0.6306], ["O", 0.3942, 0.8708, 0.9855], ["Y", 0.6891, 0.6066, 0.6059], ["Y", 0.3299, 0.2128, 0.9098], ["O", 0.7938, 0.2113, 0.5814], ["O", 0.0498, 0.0565, 0.4642], ["O", 0.5142, 0.8568, 0.6408], ["O", 0.2096, 0.5882, 0.7529], ["Y", 0.5075, 0.0892, 0.6849], ["Y", 0.1185, 0.6051, 0.9098], ["Al", 0.9277, 0.5274, 0.6747], ["Al", 0.7571, 0.2134, 0.6793], ["Al", 0.0044, 0.368, 0.8487], ["O", 0.3608, 0.411, 0.6565], ["O", 0.5076, 0.617, 0.8664], ["O", 0.9797, 0.3454, 0.562], ["Al", 0.8397, 0.3801, 0.5837], ["O", 0.4965, 0.5861, 0.5776], ["O", 0.8366, 0.5531, 0.7206], ["O", 0.2176, 0.2352, 0.4768], ["O", 0.7912, 0.7406, 0.4879], ["O", 0.055, 0.7451, 0.8586], ["Al", 0.0039, 0.9899, 0.6785], ["O", 0.7865, 0.0188, 0.8562], ["O", 0.0519, 0.1059, 0.714], ["O", 0.9114, 0.2392, 0.6668], ["O", 0.9878, 0.989, 0.8016], ["O", 0.0213, 0.8423, 0.5399], ["O", 0.1315, 0.6307, 0.445], ["Al", 0.3322, 0.9703, 0.7539], ["Al", 0.0884, 0.0033, 0.7583], ["Al", 0.5399, 0.8182, 0.7766], ["O", 0.5817, 0.0834, 0.594], ["O", 0.208, 0.7813, 0.9259], ["O", 0.3672, 0.6854, 0.6959], ["Y", 0.7334, 0.7738, 0.9482], ["O", 0.6346, 0.1139, 0.446], ["Y", 0.7166, 0.9382, 0.6176], ["O", 0.8846, 0.8949, 0.4388], ["O", 0.5455, 0.6767, 0.9675], ["O", 0.4573, 0.2947, 0.9583], ["O", 0.6601, 0.4347, 0.8868], ["Y", 0.533, 0.4021, 0.6975], ["O", 0.7094, 0.0576, 0.6768], ["O", 0.5845, 0.8454, 0.9045], ["O", 0.1982, 0.8706, 0.7589], ["O", 0.8677, 0.6893, 0.7875], ["O", 0.8142, 0.2303, 0.4771], ["O", 0.2613, 0.8296, 0.4716], ["O", 0.1721, 0.3071, 0.7363], ["Y", 0.8287, 0.7573, 0.719], ["Y", 0.3257, 0.9274, 0.6264], ["Y", 0.1699, 0.761, 0.697], ["O", 0.6282, 0.2774, 0.6476], ["Y", 0.1711, 0.9674, 0.5145], ["O", 0.5634, 0.5886, 0.6624], ["Al", 0.0649, 0.2654, 0.6924], ["O", 0.9941, 0.6779, 0.6694], ["O", 0.2621, 0.8892, 0.8552], ["O", 0.9413, 0.4827, 0.8834], ["Al", 0.7121, 0.2789, 0.7764], ["Y", 0.5901, 0.0611, 0.832], ["O", 0.1349, 0.924, 0.6538], ["O", 0.8312, 0.7341, 0.5801], ["O", 0.7704, 0.9476, 0.5448], ["O", 0.9287, 0.2253, 0.8523], ["Al", 0.2721, 0.4135, 0.8463], ["Al", 0.8848, 0.1019, 0.8197], ["Y", 0.2209, 0.7311, 0.8139], ["Y", 0.0262, 0.2579, 0.4989], ["Y", 0.8986, 0.1025, 0.913], ["Al", 0.1297, 0.867, 0.8875], ["O", 0.785, 0.1401, 0.7809], ["O", 0.0193, 0.1972, 0.9577], ["O", 0.4297, 0.232, 0.7244], ["O", 0.9408, 0.7446, 0.9544], ["Y", 0.8814, 0.8275, 0.8376], ["O", 0.1475, 0.2487, 0.6436], ["Y", 0.5415, 0.4387, 0.8232], ["Y", 0.374, 0.5946, 0.6307], ["O", 0.8513, 0.4838, 0.6277]]}, "structure_after_r2scan": {"lattice_angstrom": [[10.88, 0.0, 0.0], [0.0, 10.88, 0.0], [0.0, 0.0, 31.724]], "sites_fractional": [["Si", 0.9886, 0.9907, 0.4226], ["Si", 0.269, 0.2777, 0.4321], ["Si", 0.0332, 0.5161, 0.4301], ["Si", 0.223, 0.7406, 0.4321], ["Si", 0.5391, 0.0306, 0.4122], ["Si", 0.7455, 0.223, 0.4284], ["Si", 0.4866, 0.478, 0.433], ["Si", 0.794, 0.7728, 0.4361], ["Si", 0.1355, 0.3799, 0.3848], ["Si", 0.3688, 0.1299, 0.387], ["Si", 0.1251, 0.871, 0.3836], ["Si", 0.3769, 0.6282, 0.3923], ["Si", 0.6308, 0.3748, 0.39], ["Si", 0.8786, 0.1273, 0.3814], ["Si", 0.6356, 0.8582, 0.3889], ["Si", 0.8822, 0.6236, 0.3903], ["Si", 0.006, 0.2567, 0.3423], ["Si", 0.2503, 0.999, 0.343], ["Si", 0.9972, 0.7476, 0.3426], ["Si", 0.2582, 0.5067, 0.3433], ["Si", 0.5051, 0.2527, 0.344], ["Si", 0.7487, 0.9988, 0.3425], ["Si", 0.498, 0.7467, 0.345], ["Si", 0.753, 0.5019, 0.3455], ["Si", 0.125, 0.125, 0.3001], ["Si", 0.375, 0.375, 0.3001], ["Si", 0.125, 0.625, 0.3001], ["Si", 0.375, 0.875, 0.3001], ["Si", 0.625, 0.125, 0.3001], ["Si", 0.875, 0.375, 0.3001], ["Si", 0.625, 0.625, 0.3001], ["Si", 0.875, 0.875, 0.3001], ["Si", 0.0, 0.0, 0.2572], ["Si", 0.25, 0.25, 0.2572], ["Si", 0.0, 0.5, 0.2572], ["Si", 0.25, 0.75, 0.2572], ["Si", 0.5, 0.0, 0.2572], ["Si", 0.75, 0.25, 0.2572], ["Si", 0.5, 0.5, 0.2572], ["Si", 0.75, 0.75, 0.2572], ["Si", 0.125, 0.375, 0.2143], ["Si", 0.375, 0.125, 0.2143], ["Si", 0.125, 0.875, 0.2143], ["Si", 0.375, 0.625, 0.2143], ["Si", 0.625, 0.375, 0.2143], ["Si", 0.875, 0.125, 0.2143], ["Si", 0.625, 0.875, 0.2143], ["Si", 0.875, 0.625, 0.2143], ["Si", 0.0, 0.25, 0.1715], ["Si", 0.25, 0.0, 0.1715], ["Si", 0.0, 0.75, 0.1715], ["Si", 0.25, 0.5, 0.1715], ["Si", 0.5, 0.25, 0.1715], ["Si", 0.75, 0.0, 0.1715], ["Si", 0.5, 0.75, 0.1715], ["Si", 0.75, 0.5, 0.1715], ["Si", 0.125, 0.125, 0.1286], ["Si", 0.375, 0.375, 0.1286], ["Si", 0.125, 0.625, 0.1286], ["Si", 0.375, 0.875, 0.1286], ["Si", 0.625, 0.125, 0.1286], ["Si", 0.875, 0.375, 0.1286], ["Si", 0.625, 0.625, 0.1286], ["Si", 0.875, 0.875, 0.1286], ["Si", 0.9992, 0.9994, 0.0832], ["Si", 0.249, 0.2496, 0.0846], ["Si", 0.0041, 0.4949, 0.0858], ["Si", 0.2412, 0.7564, 0.0853], ["Si", 0.5, 0.9996, 0.0863], ["Si", 0.7455, 0.2552, 0.0857], ["Si", 0.4969, 0.502, 0.0846], ["Si", 0.749, 0.7505, 0.0857], ["Si", 0.1244, 0.3691, 0.039], ["Si", 0.3761, 0.1235, 0.0433], ["Si", 0.1202, 0.8749, 0.0363], ["Si", 0.3596, 0.6236, 0.0443], ["Si", 0.6235, 0.3817, 0.0401], ["Si", 0.8678, 0.1282, 0.0433], ["Si", 0.622, 0.8732, 0.0421], ["Si", 0.8753, 0.6217, 0.0458], ["Si", 0.9726, 0.2641, 0.998], ["Si", 0.2784, 0.9811, 0.9982], ["Si", 0.0032, 0.7227, 0.9982], ["Si", 0.2217, 0.5223, 0.9971], ["Si", 0.5127, 0.2359, 0.0005], ["Si", 0.719, 0.0307, 0.0008], ["Si", 0.4731, 0.7575, 0.0037], ["Si", 0.7782, 0.4842, 0.9992], ["O", 0.0981, 0.6073, 0.9848], ["O", 0.6943, 0.761, 0.6565], ["O", 0.1951, 0.7127, 0.6227], ["O", 0.664, 0.2808, 0.7231], ["Al", 0.3556, 0.6016, 0.7464], ["O", 0.3394, 0.1256, 0.6332], ["Y", 0.6979, 0.1132, 0.5179], ["O", 0.8745, 0.3752, 0.9858], ["O", 0.2218, 0.5655, 0.8502], ["O", 0.2736, 0.4973, 0.9497], ["Al", 0.2787, 0.2354, 0.7585], ["O", 0.6557, 0.3959, 0.5724], ["O", 0.307, 0.3379, 0.8004], ["O", 0.382, 0.3713, 0.4438], ["Al", 0.0899, 0.445, 0.749], ["Y", 0.3646, 0.8949, 0.9092], ["Y", 0.4746, 0.411, 0.535], ["O", 0.3099, 0.9969, 0.5609], ["Al", 0.5351, 0.7297, 0.678], ["O", 0.6249, 0.8162, 0.8171], ["O", 0.7706, 0.9771, 0.9561], ["O", 0.617, 0.1338, 0.9859], ["Al", 0.275, 0.2774, 0.629], ["O", 0.724, 0.431, 0.7952], ["O", 0.388, 0.3749, 0.8776], ["Al", 0.6124, 0.2276, 0.595], ["O", 0.5894, 0.7705, 0.7291], ["Al", 0.5936, 0.7319, 0.8631], ["O", 0.4195, 0.0788, 0.8826], ["O", 0.9893, 0.4354, 0.4689], ["O", 0.3364, 0.2863, 0.5761], ["O", 0.9627, 0.8754, 0.7198], ["Al", 0.8381, 0.5284, 0.7756], ["O", 0.3846, 0.7197, 0.7834], ["O", 0.9828, 0.4467, 0.7934], ["O", 0.7445, 0.5521, 0.9541], ["O", 0.5382, 0.5087, 0.4789], ["Y", 0.9769, 0.1631, 0.6014], ["O", 0.981, 0.9519, 0.8908], ["O", 0.3622, 0.9473, 0.6971], ["O", 0.0596, 0.1095, 0.5459], ["Al", 0.7723, 0.5222, 0.8978], ["Y", 0.4833, 0.4953, 0.924], ["O", 0.7451, 0.6853, 0.8825], ["O", 0.5913, 0.2268, 0.8103], ["Y", 0.9986, 0.7766, 0.6066], ["O", 0.5324, 0.2041, 0.5423], ["O", 0.0117, 0.4302, 0.6992], ["O", 0.1339, 0.343, 0.8713], ["O", 0.2215, 0.083, 0.7672], ["Al", 0.3977, 0.1275, 0.5761], ["O", 0.4561, 0.9605, 0.7794], ["Al", 0.8348, 0.8118, 0.5314], ["O", 0.2614, 0.0416, 0.9514], ["O", 0.4655, 0.4912, 0.7569], ["O", 0.9009, 0.9663, 0.6291], ["O", 0.3832, 0.8708, 0.985], ["Y", 0.6601, 0.5998, 0.6043], ["Y", 0.3114, 0.2139, 0.9129], ["O", 0.7686, 0.1935, 0.5827], ["O", 0.043, 0.0557, 0.4639], ["O", 0.4672, 0.7943, 0.6315], ["O", 0.1864, 0.5793, 0.7515], ["Y", 0.488, 0.0957, 0.6812], ["Y", 0.1072, 0.5925, 0.9068], ["Al", 0.8982, 0.5176, 0.6745], ["Al", 0.7359, 0.204, 0.681], ["Al", 0.9855, 0.3687, 0.8487], ["O", 0.3395, 0.405, 0.6545], ["O", 0.495, 0.609, 0.8651], ["O", 0.9495, 0.3338, 0.5614], ["Al", 0.812, 0.3668, 0.5853], ["O", 0.4743, 0.5658, 0.5745], ["O", 0.8083, 0.5467, 0.7202], ["O", 0.2097, 0.2382, 0.4757], ["O", 0.7762, 0.7407, 0.4851], ["O", 0.0343, 0.7353, 0.8573], ["Al", 0.9852, 0.9754, 0.6769], ["O", 0.7698, 0.0244, 0.848], ["O", 0.0367, 0.0947, 0.7097], ["O", 0.8868, 0.2356, 0.6663], ["O", 0.9752, 0.9822, 0.7998], ["O", 0.9975, 0.8357, 0.5396], ["O", 0.1284, 0.6271, 0.4441], ["Al", 0.3167, 0.9618, 0.7499], ["Al", 0.0712, 0.9949, 0.755], ["Al", 0.5175, 0.8094, 0.7758], ["O", 0.5453, 0.0702, 0.6033], ["O", 0.188, 0.7738, 0.9248], ["O", 0.3524, 0.6719, 0.6964], ["Y", 0.7199, 0.7769, 0.9462], ["O", 0.6309, 0.1152, 0.4425], ["Y", 0.6995, 0.9301, 0.6168], ["O", 0.8803, 0.8954, 0.4381], ["O", 0.5312, 0.6834, 0.9638], ["O", 0.4475, 0.2939, 0.9587], ["O", 0.6462, 0.4301, 0.8875], ["Y", 0.5083, 0.3963, 0.6977], ["O", 0.6899, 0.0478, 0.6769], ["O", 0.5633, 0.8524, 0.8987], ["O", 0.1819, 0.8618, 0.7536], ["O", 0.8497, 0.6884, 0.7855], ["O", 0.8083, 0.2307, 0.4752], ["O", 0.2498, 0.827, 0.4716], ["O", 0.145, 0.299, 0.7368], ["Y", 0.8003, 0.7517, 0.7169], ["Y", 0.3054, 0.9122, 0.6268], ["Y", 0.1445, 0.7378, 0.6952], ["O", 0.6071, 0.2691, 0.6483], ["Y", 0.1513, 0.957, 0.5153], ["O", 0.5473, 0.5702, 0.6616], ["Al", 0.0393, 0.2584, 0.692], ["O", 0.962, 0.6688, 0.6682], ["O", 0.2374, 0.8847, 0.8546], ["O", 0.9231, 0.4828, 0.8833], ["Al", 0.71, 0.2758, 0.7756], ["Y", 0.5633, 0.0433, 0.8356], ["O", 0.1145, 0.9061, 0.6532], ["O", 0.8025, 0.7326, 0.5792], ["O", 0.7466, 0.9453, 0.5429], ["O", 0.9217, 0.2209, 0.8536], ["Al", 0.2579, 0.4101, 0.8457], ["Al", 0.8805, 0.1068, 0.816], ["Y", 0.1974, 0.7303, 0.8118], ["Y", 0.0181, 0.2558, 0.499], ["Y", 0.8843, 0.1004, 0.9109], ["Al", 0.1056, 0.8568, 0.8868], ["O", 0.8354, 0.1827, 0.7721], ["O", 0.0076, 0.1966, 0.9546], ["O", 0.4016, 0.2271, 0.7227], ["O", 0.9226, 0.75, 0.9567], ["Y", 0.863, 0.8287, 0.8351], ["O", 0.1202, 0.2508, 0.6423], ["Y", 0.5294, 0.4215, 0.8238], ["Y", 0.3565, 0.5913, 0.6277], ["O", 0.8233, 0.4771, 0.6269]]}, "definitions": "The barrier for holes is the channel's valence edge less the insulator's, and that for electrons is the insulator's conduction edge less the channel's. By our own rule, the glass's valence edge passes over one filled level for every 20 anions, which in oxides usually puts it 0.2 to 0.7 eV under the highest, and with nitrogen can put it further. Its conduction edge passes over up to as many empty levels that are spread over fewer than ten atoms.", "run_times": ["r²SCAN and HSE06 on the channel's crystal in our DFT code (8 atoms): 26 s on 16 vCPUs (Intel Xeon).", "melt, quench and vibrations of the glass with PET-MAD, 6 runs (110 atoms): 1,494 to 2,301 s each on 4 vCPUs (AMD EPYC).", "r²SCAN relaxation of the glass in our DFT code, 6 runs (110 atoms): 90 to 662 s each on 16 vCPUs (AMD EPYC, Intel Xeon).", "levels of the glass in our DFT code, once with HSE06 and twice with dielectric-dependent PBE0, 6 runs (110 atoms): 173 to 328 s each on 16 vCPUs (AMD EPYC, Intel Xeon).", "melt and quench of the insulator on the channel with PET-MAD, 10 runs (224 atoms): 811 to 1,149 s each on 16 vCPUs (AMD EPYC, Intel Xeon).", "r²SCAN relaxation of the stack in our DFT code, 10 runs (224 atoms): 106 to 423 s each on 16 vCPUs (AMD EPYC, Intel Xeon)."]}